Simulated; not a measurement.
{"what": "Modifying a surface, as before an etch: added F, on a monolayer of MoS₂", "coverage": "16 F atoms in the cell, which is 11.5 per nm², or 1 for each (1×1) cell of the unreconstructed face", "series": "The coverage changes, through 2, 4, 8, 12 and 16 in the cell.", "method": "Plane-wave PAW DFT in our DFT code, with a smooth cutoff centred on 570 eV, a Γ-centred 3×3 mesh, a dipole correction, and Gaussian smearing of 0.02 eV, extrapolated to zero. Slabs and gases were relaxed in r²SCAN+rVV10. RPBE, rev-vdW-DF2 and HSE06 are single points on the r²SCAN+rVV10 structures and lattice, and of those only rev-vdW-DF2 has dispersion. The cell keeps the untreated lattice, so a modified layer can be strained. Energies have no zero-point, thermal or spin–orbit terms, and none is a barrier. Each slab's energy had a search for lower electronic states, spin-polarised ones included (a lighter one in HSE06). Each gas is the lowest of a few shapes, in each functional's own lowest spin, which needn't be the measured ground state.", "starting_surface": "Mo₁₆S₃₂, over 139.5 Å². The sheet has the bulk crystal's lattice, and its lowest plane of atoms is held.", "search": "Basin hopping with short anneals, on the learned potentials PET-MAD-XS and PET-MAD-S (1.6), which have no spin, tried 28,660 structures, with the added atoms on the surface, in its bonds and beneath it. From the lowest, 400 more were tried on another learned potential. The lowest structures at a neighbouring coverage (after a further search) and with other added elements were also tried here, first on a learned potential. The surface's own atoms could move, but none was added or lost. A structure didn't count if a molecule had come off, if two like added atoms had bonded, if one lay among the held atoms, or if it stood over 6 Å above the starting top. DFT calculated 20 of them and relaxed 13, with PET-MAD-S choosing the optimiser's steps. DFT ranked them without spin, apart from the few that had a search for lower states, and then tried 8 of the others again with spin. The lowest in this cell needn't be the real surface's form, nor one that it can reach.", "known_errors": "This surface's values haven't been checked against measurements. On elemental metals, r²SCAN+rVV10 overbound 14 measured adatoms by a mean 12% of their bonds (0.41 eV), and RPBE erred by 5%. Against nine measured enthalpies of reactions among main-group gases, the bare electronic energies were off by a mean 2% (0.16 eV) in r²SCAN+rVV10, 8% in RPBE, 5% in rev-vdW-DF2 and 2% in HSE06. Against four of tungsten's fluorides, which also lack spin–orbit coupling, r²SCAN+rVV10 overbound by a mean 7% (0.9 eV). Removal energies haven't been checked against measurements, and aren't etch rates. They can jump by several eV between coverages, with how well the hole heals. Of about 1,600 whose remaining atoms another calculation also reached, a fifth were over 10% lower with the rest in its lowest known form. RPBE's removal energies can be far below the others'. In one test each on Si, TiN and HfO₂, relaxing the slabs in RPBE at its own volume raised them by 1, 5 and 19% (up to 0.65 eV), which closed under a fifth of that difference. A second search, twice as hard and from another seed, ended over 0.05 eV a cell above or below the first in 3 of 78 plain overlayers, and in 33 of 76 rebuilt layers. Those 33 differed by a median 3% of the mean reaction energy (0.04 eV), and four by over 10%. On the same structures and one k-point, VASP differed from our DFT code by a mean 0.7% in both 173 reaction energies (0.01 eV) and 100 removal energies (0.03 eV). Lower structures can still have been missed. A rebuilt layer's shift of levels depends on the structure that its search ended in, which all the methods share. In 76 such layers a second search moved it by a mean 22% (0.24 eV) in r²SCAN+rVV10, and by up to 2 eV, with a change of sign. It moved 78 plain overlayers' shifts by a mean 4%, and seven of those by 0.05 to 0.5 eV.", "doubts": ["Some of these results are doubtful; see the notes after them."], "lowest_structure_in_r²SCAN+rVV10": "Back bonds broken in the cell: 28. Added atoms that lie beneath a neighbour: 8. Atoms other than H, N, O, S and halogens that lie over 1.2 Å from the starting places that they best match: 4 Mo (up to 4.4 Å; 4 lifted by over 1.5 Å, and at most 4.4). New bonds among the surface's own atoms: 4 S–S and 4 Mo–S. Part or all of the modified layer has lifted off, as a free sheet or ribbon of Mo₄S₄F₁₂ a cell, with no bond to the slab and 2.6 Å from its nearest atom, so all the values are for that, over the surface beneath.", "reaction_energies_eV (negative is downhill)": [{"reaction": "1/2 F₂(g) → F(surface)", "mean_from_the_starting_surface": {"r²SCAN+rVV10": -2.03, "RPBE": -1.73, "rev-vdW-DF2": -1.89, "HSE06": -1.69}, "methods_on_its_sign": "they agree", "mean_from_12_to_16_in_the_cell": {"r²SCAN+rVV10": -2.14, "RPBE": -1.86, "rev-vdW-DF2": -1.94, "HSE06": -1.49}}, {"reaction": "F(g) → F(surface)", "mean_from_the_starting_surface": {"r²SCAN+rVV10": -2.89, "RPBE": -2.71, "rev-vdW-DF2": -3.06, "HSE06": -2.46}, "methods_on_its_sign": "they agree"}, {"reaction": "HF(g) → F(surface) + 1/2 H₂(g)", "mean_from_the_starting_surface": {"r²SCAN+rVV10": 0.78, "RPBE": 0.97, "rev-vdW-DF2": 0.82, "HSE06": 1.22}, "methods_on_its_sign": "they agree"}], "taking_off_an_atom": {"about": "The energy to take one atom of the surface into the gas, alone or with ligands from within 5 Å. PET-MAD-S ranked up to 12 unlike atoms that have enough within that reach, mostly with only their own and the nearest others, and DFT relaxed what the easiest of those left behind. That had no further search, so each value is an upper bound on its reaction's energy in this cell. A lone atom was taken from a modified site. Bonds and moves are net changes, since a like atom can drop into the hole. Only these products were tried.", "from_this_surface": [{"leaves_as": "MoF₆(g)", "its_unpaired_electrons_in_r²SCAN+rVV10": 0, "energy_eV": {"r²SCAN+rVV10": 3.43, "RPBE": 1.78, "rev-vdW-DF2": 3.03, "HSE06": 2.13}, "methods_on_the_sign": "they agree", "bonds_cut": {"Mo–F": 5, "Mo–S": 2}, "net_bonds_gained_by_the_rest": {"Mo–S": 2}, "its_ligands": "It had 4 of its 6 ligands, but by the net change it left 1 of those behind, and took 3 from other atoms.", "atoms_tried": 1, "largest_move_of_the_rest_Å": 3.04, "doubts": ["Some of these results are doubtful; see the notes after them."], "notes_on_the_results": {"doubts": ["In HSE06 the program warned of: gap may close."]}}, {"leaves_as": "SF₄(g)", "its_unpaired_electrons_in_r²SCAN+rVV10": 0, "energy_eV": {"r²SCAN+rVV10": 9.56, "RPBE": 8.96, "rev-vdW-DF2": 10.16, "HSE06": 7.54}, "methods_on_the_sign": "they agree", "bonds_cut": {"Mo–S": 2, "Mo–F": 4}, "net_bonds_gained_by_the_rest": {"Mo–F": 2}, "its_ligands": "It had none of its 4 ligands, and took 4 from other atoms.", "atoms_tried": 2, "largest_move_of_the_rest_Å": 2.43, "doubts": ["Some of these results are doubtful; see the notes after them."], "notes_on_the_results": {"doubts": ["It has little or no gap in r²SCAN+rVV10, and the mesh was chosen for a slab with one."]}}], "from_the_starting_surface": [{"leaves_as": "S(g)", "its_unpaired_electrons_in_r²SCAN+rVV10": 2, "energy_eV": {"r²SCAN+rVV10": 6.11, "RPBE": 5.17, "rev-vdW-DF2": 6.06, "HSE06": 5.93}, "methods_on_the_sign": "they agree", "bonds_cut": {"Mo–S": 3}, "atoms_tried": 1, "largest_move_of_the_rest_Å": 0.07}]}, "the_modified_layer": {"about": "All in r²SCAN+rVV10, as means over each group. For the surface's own atoms, two numbers are the values before and after the modification. Bonds are judged by distance. A back bond joins two of the starting surface's atoms, other than H and terminal groups, and counts as broken once it's 25% longer or another atom has gone into it. ICOHP (more negative for a stronger covalent bond, and not a bond energy) and the bond order ICOBI come from our DFT code's own, still provisional projection, and compare only between bonds of the same elements. Bader's charges are left out where their basins are in doubt. Löwdin's depend on the projection, and show only trends.", "added_atoms": [{"atoms": "4 F, bonded to 1 Mo, with at least one of those over 0.6 Å above it", "height_over_those_Å": -1.24, "Bader_charge_e": -0.6, "Löwdin_charge_e": -0.39, "F–Mo": {"length_Å": 1.85, "ICOHP_eV": -6.01, "ICOBI": 0.78}}, {"atoms": "4 F, bonded to 2 Mo", "height_over_those_Å": 1.24, "Bader_charge_e": -0.69, "Löwdin_charge_e": -0.46, "F–Mo": {"length_Å": 2.118, "ICOHP_eV": -2.74, "ICOBI": 0.33}}, {"atoms": "4 F, bonded to 2 Mo, with at least one of those over 0.6 Å above it", "height_over_those_Å": -1.22, "Bader_charge_e": -0.68, "Löwdin_charge_e": -0.5, "F–Mo": {"length_Å": 2.122, "ICOHP_eV": -2.52, "ICOBI": 0.3}}, {"atoms": "4 F, bonded to 1 Mo", "height_over_those_Å": 0.5, "Bader_charge_e": -0.56, "Löwdin_charge_e": -0.35, "F–Mo": {"length_Å": 1.829, "ICOHP_eV": -6.41, "ICOBI": 0.85}}], "lowest_and_highest_added_atom_over_the_starting_top_Å": [-0.41, 3.32], "mean_distance_to_the_nearest_like_added_atom_Å": {"F": 2.58}, "the_surface's_atoms": [{"atoms": "4 Mo, bonded to 2 F of the added atoms", "rise_Å": -0.08, "Bader_charge_e": [1.33, 1.67], "change_of_Löwdin_charge_e": 0.41, "size_of_the_Hirshfeld_moment_μB": [0, 0.23], "back_bonds_an_atom": {"before": 6.0, "kept": 4.0, "broken": 2.0}, "kept_back_bonds": {"to": "S", "length_Å": [2.403, 2.362], "ICOHP_eV": [-3.46, -3.99], "ICOBI": [0.652, 0.821]}}, {"atoms": "4 lifted Mo, bonded to 4 F of the added atoms", "rise_Å": 4.37, "Bader_charge_e": [1.33, 2.28], "change_of_Löwdin_charge_e": 0.98, "size_of_the_Hirshfeld_moment_μB": [0, 0.14], "back_bonds_an_atom": {"before": 6.0, "kept": 1.0, "broken": 5.0, "new": {"S": 1.0}}, "kept_back_bonds": {"to": "S", "length_Å": [2.403, 2.323], "ICOHP_eV": [-3.46, -4.58], "ICOBI": [0.652, 1.011]}}], "broken_back_bonds_in_the_cell": 28, "the_cell's_net_and_summed_absolute_moments_μB": {"after": [1.41, 2.0], "note": "No whole number of unpaired electrons gives that net moment for this count of electrons. It comes from partly filled bands on a coarse mesh, and needn't be real."}}, "levels_eV": {"about": "The edges are the highest filled and lowest empty levels on the mesh, from the vacuum over the top face.", "edges": {"r²SCAN+rVV10": {"before": {"whole_slab": [-6.16, -4.4]}, "after": "little or no gap, with the Fermi level at -5.91"}, "HSE06": {"before": {"whole_slab": [-6.38, -4.23]}, "after": "little or no gap, with the Fermi level at -5.90"}}, "rise_of_the_vacuum_level_over_the_held_atoms'_potential": {"r²SCAN+rVV10": 0.44, "RPBE": 0.47, "rev-vdW-DF2": 0.42, "HSE06": 0.38}}, "other_structures": {"others_that_r²SCAN+rVV10_relaxed_to_within_0.01_to_0.2_eV_a_cell": 3, "some_with_other_sites_or_bonds (which needn't be the next lowest)": [{"r²SCAN+rVV10_energy_above_this_one_eV_a_cell": 0.05, "added_atoms": "8 F bonded to 2 Mo; 4 F bonded to 1 Mo; 4 F bonded to 1 Mo, with at least one of those over 0.6 Å above it. Broken bonds of the surface's own: 28. New ones: 8."}]}, "structure": {"about": "Relaxed in r²SCAN+rVV10, in Cartesian Å, and without its 0 deepest atoms.", "cell": [[12.693, 0.0, 0.0], [-6.346, 10.992, 0.0], [0.0, 0.0, 23.0]], "added": ["F 1.26 0.58 8.44", "F -0.45 3.55 8.44", "F -1.91 6.08 8.44", "F -3.63 9.05 8.44", "F 1.45 2.67 6.87", "F -1.73 8.17 6.87", "F 3.98 2.13 6.69", "F 2.25 5.13 6.69", "F 0.81 7.63 6.69", "F -0.93 10.63 6.69", "F -3.49 10.81 6.55", "F -0.31 5.32 6.55", "F -1.86 6.28 4.72", "F -3.43 8.99 4.72", "F -0.25 3.49 4.72", "F 1.31 0.79 4.72"], "others": ["S 4.27 0.64 9.50", "S 1.10 6.13 9.50", "S 2.61 3.34 9.29", "S -0.56 8.84 9.29", "Mo 2.81 1.41 7.93", "Mo 1.04 4.48 7.93", "Mo -2.13 9.98 7.93", "Mo -0.36 6.91 7.93", "S 6.28 3.63 5.14", "S 7.87 0.88 5.14", "S 4.70 6.38 5.14", "S 3.11 9.13 5.14", "S 9.55 3.68 5.11", "S 7.96 6.43 5.11", "S 6.38 9.18 5.11", "S 11.13 0.93 5.11", "S -0.36 8.95 3.95", "S 2.81 3.46 3.95", "S 1.22 6.20 3.95", "S 4.39 0.71 3.94", "Mo 7.93 4.58 3.58", "Mo 6.34 7.33 3.58", "Mo 9.51 1.83 3.58", "Mo 4.76 10.07 3.58", "Mo 1.67 10.13 3.51", "Mo 3.26 7.38 3.51", "Mo 4.85 4.63 3.51", "Mo 6.43 1.88 3.51", "Mo -1.62 4.56 3.48", "Mo -3.21 7.31 3.48", "Mo -4.79 10.06 3.48", "Mo -0.04 1.81 3.47", "S 7.93 6.41 2.01", "S 7.93 0.92 2.01", "S 6.35 3.67 2.01", "S 4.76 6.41 2.01", "S 9.52 3.67 2.01", "S -1.59 6.41 2.01", "S 0.00 9.16 2.01", "S 3.17 9.16 2.01", "S 1.59 6.41 2.01", "S -3.17 9.16 2.01", "S 6.35 9.16 2.01", "S 3.17 3.67 2.01", "S 4.76 0.92 2.01", "S 11.10 0.92 2.01", "S 0.00 3.67 2.01", "S 1.59 0.92 2.00"]}, "notes_on_the_results": {"doubts": ["It has little or no gap in r²SCAN+rVV10, and the mesh was chosen for a slab with one.", "In r²SCAN+rVV10 the program warned of: unconfirmed state.", "In RPBE the program warned of: unconfirmed state.", "In rev-vdW-DF2 the program warned of: unconfirmed state.", "In HSE06 the program warned of: excitonic instability, saddle point."]}, "run_times": ["r²SCAN+rVV10 relaxation of the starting surface in our DFT code, with other functionals' single points (48 atoms): 445 s on 16 vCPUs (AMD EPYC).", "r²SCAN+rVV10 relaxations of a gas in our DFT code, with other functionals' single points, 7 runs (1 to 7 atoms): 29 to 1,851 s each on 8 vCPUs (AMD EPYC).", "relaxations with the treatment undone, on the learned potential PET-MAD-S (1.6): 24 s on 16 vCPUs (Intel Xeon).", "r²SCAN+rVV10 relaxations of the surfaces that products leave behind, in our DFT code, with other functionals' single points, 2 runs (47 to 59 atoms): 593 to 11,218 s each on 16 vCPUs (AMD EPYC).", "HSE06 single points in our DFT code, from r²SCAN+rVV10's states (47 atoms): 60 s on one H100.", "basin hopping on the learned potentials PET-MAD-XS and PET-MAD-S (1.6), 4 runs (64 atoms): 1,654 to 2,904 s each on 16 vCPUs (AMD EPYC, Intel Xeon).", "random changes to structures, with no calculation, 2 runs: 4 to 5 s each on 4 vCPUs (AMD EPYC).", "relaxations with a learned potential, and not DFT, 4 runs (64 atoms): 2 to 35 s each on one shared H100.", "r²SCAN+rVV10 relaxations of a coverage's candidates in our DFT code, with other functionals' single points, 2 runs (64 atoms): 7,001 to 20,176 s each on 16 vCPUs (AMD EPYC).", "HSE06 single points in our DFT code, from r²SCAN+rVV10's states (59 atoms): 10,757 s on 32 vCPUs (Intel Xeon)."]}